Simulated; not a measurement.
{"formula": "MgCd3Te4", "space_group": "P-43m", "property": "point defect", "of": {"defect": "interstitial H"}, "method": {"name": "DD-RSH-CAM supercell at one k-point, with the atoms held where r²SCAN+rVV10 left them after a search in PBEsol, and corrected for its size", "program": "VASP 6.6.1, with our DFT code for the band gap and the permittivities, and pydefect 0.10.1 for the correction", "known_error": "Hydrogen's levels were 0.13 eV from measured ones on average in eight semiconductors."}, "notes": ["Charges from +1 to −1 were calculated, in a supercell of 48 atoms whose images lie 11.3 Å apart. There, at one mean-value k-point, away from Γ, VASP relaxed ten defect structures with PBEsol, and then, with r²SCAN+rVV10, the best at each charge that the defect held. A relaxation stops, often at its first step in the second functional, once it is predicted to gain under 4 meV more in the first or 8 meV in the second, and that gain is counted. One that runs out of steps may have up to 50 meV left. The size correction (after Kumagai and Oba) uses a static permittivity of 9.5.", "VASP then ran DD-RSH-CAM on four of the defect's structures and on the perfect cell, with the atoms held. Those are the states that were stable in r²SCAN or might become so, and the hybrid hasn't tested any other charge. The valence-band top is the perfect cell's highest level, moved by r²SCAN's step from its k-point to the true top, and the gap of 2.5 eV is DD-RSH-CAM's by our DFT code. These values leave out spin–orbit coupling, which narrows the ground state's gap by 0.26 eV. DD-RSH-CAM's share of exact exchange falls from 100% at short range to 15% at long range, which is the inverse of the crystal's electronic permittivity, and is half way between at 0.4 Å.", "Only its likeliest places were calculated, so a lower one may have been missed. Only the nearest neighbours are listed, so longer bonds may be left out.", "The remaining notes are on the crystal's structure and ground state.", "The gap in r²SCAN+rVV10 is typically 20 to 30% too narrow, by our tests.", "With spin–orbit coupling a gap in r²SCAN+rVV10 is usually too narrow, so it needn't be nearer the real one than the gap without."], "structure": {"cell": {"a": 6.496}, "sites": [["Mg", "1a", 0, 0, 0], ["Cd", "3c", 0, 0.5, 0.5], ["Te", "4e", 0.2472, 0.2472, 0.2472]], "relaxed_in": "r²SCAN+rVV10", "starting_structure": "an ordered model of a disordered alloy, made by putting other elements into a structure from the Materials Project or the Crystallography Open Database and relaxing it with the learned potential PET-OMat"}, "values": {"host_band_gap_eV": 2.46, "stable_charges": [1, -1], "transition_levels": [{"charges": "+1/-1", "above_valence_band_eV": 1.51, "below_conduction_band_eV": 0.96}]}, "ground_state": {"method": "r²SCAN+rVV10", "program": "our DFT code", "energy_above_hull_meV_per_atom": 2, "magnetic_order": "none"}, "repeats": [{"of": "the study of a defect in DD-RSH-CAM", "report": ["Our DFT code repeated one DD-RSH-CAM run for each charge that counts, on the structure that was picked from VASP's runs, with its own PAW files. Counting from the valence-band top, it has (+1/−1) at 1.48 eV (1.51 eV). VASP's values are in brackets. The gap, the step from the supercell's k-point to the true valence-band top and the permittivity weren't repeated. Our DFT code's orbitals weren't examined, so VASP's runs decide which states count."], "run_times": {"this_calculation": ["Our DFT code, DD-RSH-CAM single point, 4 runs (1 k-point): from 6.8 min (48 atoms) to 18 min (49 atoms, spin-polarised) on 16 vCPUs (AMD EPYC), summing to 42 min.", "pydefect, finite-size charge corrections, 2 runs: 2 to 3 s each on 4 vCPUs (AMD EPYC).", "Our DFT code, r²SCAN+rVV10 single point with band energies (8 atoms, 5×5×5 k-mesh, bands at 26 k-points): 10 s on 4 vCPUs (AMD EPYC).", "Together these used 11 vCPU-hours."]}}], "notes_on_the_results": {"notes": ["As the Fermi level rises through the gap, the defect's charge goes from +1 to −1. (+1/−1) lies 1.51 eV above the valence-band top and 0.96 eV below the conduction-band bottom. It takes more than one electron at once (negative U), and there the charge 0 lies 0.52 eV higher.", "Counting from the valence-band top, the study from r²SCAN+rVV10's energies, in HSE06's gap of 2.0 eV, has (+1/−1) at 1.15 eV. That puts (+1/−1) 0.85 eV below HSE06's conduction-band bottom.", "At a charge of +1, it has 1 Te at 1.68 Å. At a charge of −1, it has 1 Mg at 1.88 Å and 1 Cd at 1.96 Å, and one Cd atom has moved 0.8 Å towards it."]}, "run_times": {"this_property": ["Our DFT code, r²SCAN DFPT permittivity and Born charges with their ground state (8 atoms, 54 k-points, 54-point k-mesh for the density and further k-points of its own for the field's response): 72 s on 4 vCPUs (AMD EPYC).", "Our DFT code, RPA@r²SCAN dielectric matrix at one q-point with its ground state (8 atoms, 4 k-points, 1,144 empty bands, 150 eV screening cutoff): 18 s on 16 vCPUs (AMD EPYC).", "Our DFT code, DD-RSH-CAM single point (8 atoms, 32 k-points): 18 s on 16 vCPUs (AMD EPYC).", "Our DFT code, DD-RSH-CAM's screened stand-in single point with band energies (8 atoms, 32 k-points, bands at 1 k-point): 26 s on 16 vCPUs (AMD EPYC).", "Our DFT code, r²SCAN single point, 2 runs (8 atoms): 6 s (32 k-points) and 10 s (128 k-points) on 4 vCPUs (AMD EPYC).", "Our DFT code, r²SCAN single point with band energies, 3 runs (8 atoms): from 8 s (32 k-points, bands at 8 k-points) to 9 s (32 k-points, bands at 19 k-points) on 4 vCPUs (AMD EPYC), summing to 25 s.", "Our DFT code, HSE06 single point with band energies (8 atoms, 32 k-points, bands at 1 k-point): 18 s on 16 vCPUs (AMD EPYC).", "Our DFT code, r²SCAN DFPT Γ-point phonons, permittivity and Born charges with their ground state (8 atoms, 54 k-points, 54-point k-mesh for the density and further k-points of its own for the field's response): 40 s on 16 vCPUs (AMD EPYC).", "pydefect, finite-size charge corrections, 17 runs: 2 to 3 s each on 4 vCPUs, summing to 35 s.", "Its runs, timed or not, include those on the perfect crystal, and the semilocal search for the defect's structures."]}}